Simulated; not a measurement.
{"formula": "K4YPu3O12", "space_group": "P-1", "property": "electric field gradients and quadrupole couplings", "method": {"name": "r²SCAN+U (U = 1 eV on Pu)", "program": "dft", "known_error": "In our tests on 74 crystals, none a known magnet or with a U, 83 quadrupole couplings lay typically 10% from the measured ones, but small ones can be far off, and in four salts with nearly degenerate d orbitals Fe's Mössbauer splittings were mostly 1.6 to 3 times too large."}, "notes": ["The gradients are for atoms at rest. Vzz is the tensor's principal value of largest size. A coupling is the size of eQVzz/h, for the isotope's tabulated quadrupole moment Q (Stone, IAEA, INDC(NDS)-0833, 2021). A site's number counts its element's sites in the structure's order.", "Spin–orbit coupling is left out, which can move the gradients at and beside Pu. In our tests it moved some heavy elements' by next to nothing, and Bi's in Bi₂Se₃ by over half.", "The gradients are those of the magnetic state, whose order, uneven filling of the orbitals or slight distortion can give a site a gradient or an asymmetry that the structure's symmetry forbids. Where it makes a site's atoms differ, the largest is given. An NQR line leaves out the hyperfine field of that order, which would split it.", "The remaining notes are on the crystal's structure and ground state.", "With spin–orbit coupling a gap in r²SCAN+U is usually too narrow, so it needn't be nearer the real one than the gap without.", "r²SCAN+U can choose the wrong magnetic order, or give one to a crystal that really has none.", "With a U, an order of the f orbitals can distort a crystal far more than it really does."], "caution": "Some of these results are doubtful; see the notes after them.", "structure": {"cell": {"a": 7.363, "b": 7.376, "c": 7.378, "alpha": 109.52, "beta": 109.41, "gamma": 109.4}, "sites": [["K", "1a", 0, 0, 0], ["K", "1e", 0.5, 0.5, 0], ["K", "1f", 0.5, 0, 0.5], ["K", "1g", 0, 0.5, 0.5], ["Y", "1b", 0, 0, 0.5], ["Pu", "1c", 0, 0.5, 0], ["Pu", "1d", 0.5, 0, 0], ["Pu", "1h", 0.5, 0.5, 0.5], ["O", "2i", 0.0018, 0.2637, 0.7688], ["O", "2i", 0.2432, 0.5003, 0.2446], ["O", "2i", 0.2491, 0.7461, 0.9983], ["O", "2i", 0.2629, 0.995, 0.7593], ["O", "2i", 0.2684, 0.2685, 0.5022], ["O", "2i", 0.4949, 0.235, 0.2358]], "relaxed_in": "r²SCAN+U (U = 1 eV on Pu)", "starting_structure": "a calculated one from the Alexandria database"}, "values": {"sites": {"K1": {"Vzz_1e21_V_per_m2": 0.71, "asymmetry": 0.32, "Vzz_axis": "at 53° to its shortest bond (to O)", "isotope": "39K", "quadrupole_coupling_size_MHz": 1.03, "highest_NQR_line_MHz": 0.525}, "K2": {"Vzz_1e21_V_per_m2": 0.63, "asymmetry": 0.93, "Vzz_axis": "at 88° to its shortest bond (to O)", "isotope": "39K", "quadrupole_coupling_size_MHz": 0.922, "highest_NQR_line_MHz": 0.524}, "K3": {"Vzz_1e21_V_per_m2": 0.59, "asymmetry": 0.68, "Vzz_axis": "at 54° to its shortest bond (to O)", "isotope": "39K", "quadrupole_coupling_size_MHz": 0.866, "highest_NQR_line_MHz": 0.465}, "K4": {"Vzz_1e21_V_per_m2": 0.68, "asymmetry": 0.87, "Vzz_axis": "at 59° to its shortest bond (to O)", "isotope": "39K", "quadrupole_coupling_size_MHz": 0.985, "highest_NQR_line_MHz": 0.55}, "Y": {"Vzz_1e21_V_per_m2": 2.1, "asymmetry": 0.88}, "Pu1": {"Vzz_1e21_V_per_m2": null}, "Pu2": {"Vzz_1e21_V_per_m2": null}, "Pu3": {"Vzz_1e21_V_per_m2": null}, "O1": {"Vzz_1e21_V_per_m2": 4.27, "asymmetry": 0.24, "isotope": "17O", "quadrupole_coupling_size_MHz": 2.65, "highest_NQR_line_MHz": 0.785}, "O2": {"Vzz_1e21_V_per_m2": 4.34, "asymmetry": 0.12, "isotope": "17O", "quadrupole_coupling_size_MHz": 2.69, "highest_NQR_line_MHz": 0.804}, "O3": {"Vzz_1e21_V_per_m2": 4.34, "asymmetry": 0.22, "isotope": "17O", "quadrupole_coupling_size_MHz": 2.69, "highest_NQR_line_MHz": 0.799}, "O4": {"Vzz_1e21_V_per_m2": 4.15, "asymmetry": 0.54, "isotope": "17O", "quadrupole_coupling_size_MHz": 2.57, "highest_NQR_line_MHz": 0.734}, "O5": {"Vzz_1e21_V_per_m2": 3.79, "asymmetry": 0.19, "isotope": "17O", "quadrupole_coupling_size_MHz": 2.35, "highest_NQR_line_MHz": 0.699}, "O6": {"Vzz_1e21_V_per_m2": 5.38, "asymmetry": 0.41, "isotope": "17O", "quadrupole_coupling_size_MHz": 3.33, "highest_NQR_line_MHz": 0.968}}}, "ground_state": {"method": "r²SCAN+U", "program": "dft", "energy_above_hull_meV_per_atom": 34, "magnetic_order": "antiferromagnetic"}, "notes_on_the_results": {"notes": ["In 10²¹ V/m², Vzz comes out as +19.4 (asymmetry 0.21) at Pu1, +10.7 (asymmetry 0.79) at Pu2 and +24.0 (asymmetry 0.71) at Pu3. That isn't given as a value, since the f shell may be partly filled, and this calculation can't be relied on for which of its orbitals are filled.", "Where the asymmetry is near 1, Vzz's sign and axis say little.", "The remaining notes are on the crystal's structure and ground state.", "The crystal's structure is within 0.1 Å of space group I4/mmm.", "The crystal's relaxation began in space group Im-3m with 20 atoms in the primitive cell, and didn't keep that symmetry.", "The ground state's moments on plutonium are the spins alone, without the orbital moments that spin–orbit coupling brings. The real moments on plutonium, and their order, may be quite different, or they may vanish.", "The electrons with a U may settle in several states, and this is the lowest that a search found in this cell.", "The ground state's band edges weren't searched for again with spin–orbit coupling, so its gap with that may be too wide."]}, "run_times": {"this_property": ["r²SCAN+U single point with electric field gradients (40 atoms, 75 k-points, spin-polarised): 1.7 min on 16 vCPUs (Intel Xeon)."]}}